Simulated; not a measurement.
{"formula": "ScMnP", "space_group": "Pnma", "property": "Bader charges", "method": {"name": "r²SCAN, with Bader's analysis of the density", "program": "our DFT code", "known_error": "In our tests on over 100 crystals, our DFT code's and VASP's mean charges of an element differed by 0.01 e in the median, and by about 0.3 e at most, in perchlorates, where our DFT code's match a calculation with all the electrons."}, "notes": ["A Bader charge is not an oxidation state: in a salt it's usually smaller, and in an alloy it also counts how the atoms share the space.", "Our own script averages the atoms' charges, and gives any maximum of the density on a bond between two like atoms of a non-metal or metalloid to those atoms.", "Electrons between the atoms, as in an electride, count as an atom's unless the density has a maximum there.", "The remaining notes are on the crystal's structure and ground state.", "r²SCAN can give a metal moments that are too large, or that the real one lacks, and can choose the wrong order.", "r²SCAN's large moments on Mn made several metals' volumes over 5% too large in our tests."], "values": {"mean_charges_e": {"Sc": 1.51, "Mn": 0.29, "P": -1.8}, "mean_basin_volumes_Å3": {"Sc": 10.8, "Mn": 13.5, "P": 21.7}}, "structure": {"cell": {"a": 6.549, "b": 3.723, "c": 7.543}, "sites": [["Sc", "4c", 0.0361, 0.25, 0.1731], ["Mn", "4c", 0.1327, 0.25, 0.5563], ["P", "4c", 0.2572, 0.25, 0.8688]], "relaxed_in": "r²SCAN", "starting_structure": "a calculated one from the Open Quantum Materials Database"}, "ground_state": {"method": "r²SCAN", "program": "our DFT code", "energy_above_hull_meV_per_atom": 26, "magnetic_order": "ferromagnetic"}, "run_times": {"this_property": ["Our DFT code, r²SCAN single point with Bader charges (12 atoms, 480 k-points, spin-polarised): 45 s on 16 vCPUs (AMD EPYC)."]}}